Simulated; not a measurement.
{"property": "adsorption energy", "adsorbate": "TiBr4", "adsorbate_name": "titanium tetrabromide", "adsorbate_formula": "Br4Ti", "surface": "bare CoSi₂(111), ending in a Si–Co–Si trilayer", "series": ["Adsorption of compounds of Ti on bare CoSi₂(111), ending in a Si–Co–Si trilayer, changing the ligands", "Adsorption of TiBr4 on bare silicides and aluminides, changing the compound"], "definition": "The energy of the slab with one adsorbate, less those of the relaxed clean slab and the free adsorbate, so that a negative one means binding. It has no zero-point, thermal or spin–orbit term.", "method": "Plane-wave PAW DFT, with a dipole correction and Gaussian smearing of 0.2 eV, extrapolated to none. r²SCAN+rVV10 relaxed the slabs at a cutoff of 570 eV with a shifted 3×3 mesh. rev-vdW-DF2 and vdW-DF2 each relaxed the lowest structure and its references again, with no search of its own (so a looser form may be lower in it) and with the slab scaled to its own lattice, at 510 eV (570 for vdW-DF2). The free adsorbate is in a box, at Γ with 0.01 eV of smearing. The DFT code's cutoffs are the middle of a smooth edge, and its single points have its search for lower electronic states. The slab's runs have no spin, and that with the adsorbate was tested for a magnetic state.", "slab": "The slab was cut from the bulk crystal, with 3 Si–Co–Si trilayers. The lowest is held at the bulk's places. Its cell has 54 Si and 27 Co, and one adsorbate on one side, which is 0.91 per nm².", "search": "The learned potential PET-MAD with D3 and another learned potential proposed poses from 208 starts and 48 further moves. DFT took a few steps in 17 trials, and went on to relax 8. The search was for the whole molecule, and didn't look for its reactions, whose products may lie much lower. Whichever whole structure was lowest was relaxed further, with a tolerance of 0.005 eV/Å, and 1 that then reacted was dropped, with any similar ones. Starts were put in contact, so a barrier may lie between the gas and a structure here.", "known_errors": "This sort of face wasn't checked against measurements. On others r²SCAN+rVV10 mostly bound small adsorbates too strongly, with mean errors of 23% for atoms, radicals and CO on bare metals, 31% for other molecules there and 41% on bare conducting compounds. Against the RPA on its own structures, on Cu, Ru, Mo and TiN, r²SCAN+rVV10 bound molecules more strongly by 0.42 eV on average (44%, in 38 cases), and atoms and radicals by 0.45 eV (12%, in 17). rev-vdW-DF2 did so by 21% and 13%. In 70 random cases, two searches that were at least as thorough as this one differed by over 0.05 eV in five (by up to 1.2 eV, or about 50%), and in a sixth only one of them found a minimum with the molecule whole. So a lower structure is missed in a few per cent or more. In 25 cases, 1.3 to 2 times the area moved the energy by 0.02 eV on average (1%), and 0.19 at most. On ten metallic faces two more held layers moved CO's and O's energies by 0.06 eV on average (2%), and by 0.13 at most.", "adsorption_energy_eV": {"r²SCAN+rVV10": -1.02, "rev-vdW-DF2": -0.67, "vdW-DF2": -0.5}, "agreement": "The 3 functionals agree on the sign. They span 0.52 eV, or 51% of r²SCAN+rVV10's value.", "lower_product_from_another_start": {"about": "So in r²SCAN+rVV10 the whole adsorbate is at best metastable. The barrier to this wasn't calculated and may be high, and other products may lie lower.", "binding": "It is split into Br3Ti (bonded to the surface's Co and Si) and Br (bonded to the surface's Co and Si). Within the adsorbate 1 Br–Ti bond opened.", "energy_from_the_same_zero_eV": {"r²SCAN+rVV10": -1.85, "rev-vdW-DF2": -1.44, "vdW-DF2": -0.12}}, "in_r²SCAN+rVV10": {"geometry": {"about": "A bond here is a distance within 0.4 Å of the sum of two covalent radii, or 0.3 Å with H.", "binding": "Its Ti is bonded to 1 Co and 3 Si of the surface; 3 of its Br are each bonded to 1 Si of the surface.", "bonds_to_the_surface": {"adsorbate Ti (which had bonds to 4 Br) to surface Co": {"ang": [2.5], "bond_index_ICOBI": [0.63]}, "adsorbate Br (which had bonds to 1 Ti) to surface Si": {"ang": [2.4, 2.4, 2.41], "bond_index_ICOBI": [0.56, 0.56, 0.56]}, "adsorbate Ti (which had bonds to 4 Br) to surface Si": {"ang": [3.06, 3.06, 3.06], "bond_index_ICOBI": [0.18, 0.18, 0.18]}}, "height_of_its_lowest_Ti_over_the_outermost_Si_ang": 2.15, "its_most_changed_bonds_free_and_adsorbed_ang": {"Br–Ti": [[2.321, 2.507], [2.32, 2.506], [2.32, 2.505], [2.321, 2.489]]}, "largest_move_in_the_slab_but_for_H_ang": {"Co": 0.24}, "shortest_distance_to_its_periodic_images_ang": 6.93}, "parts_of_the_energy_eV": {"straining_the_slab": 0.26, "straining_the_adsorbate": 2.12, "joining_the_two_in_those_shapes": -3.4}, "rVV10's_term_within_the_whole_eV": -0.64, "bader_charges_e": {"net_on_the_adsorbate's_atoms": -0.53, "at_its_closest_bonds_before_and_after": {"surface Co": [-1.02, -1.19], "adsorbate Br (which had bonds to 1 Ti)": [-0.47, -0.57], "adsorbate Ti (which had bonds to 4 Br)": [1.87, 1.72], "surface Si": [0.41, 0.72]}}, "dipole_of_the_free_adsorbate_debye": 0.0, "work_function_clean_and_covered_eV": [5.33, 5.3], "d_band_centre_of_the_clean_site_from_the_fermi_level_eV": {"Co": -1.28}, "vibrations": {"about": "Harmonic and unscaled. The slab is fixed but for atoms bonded to the adsorbate (unless 6.5 or more times as heavy as their partner), so some modes are partly the slab's. The zero-point change is with all of it fixed. The adsorbed list has only modes with over 12% of their kinetic energy on the adsorbate, so it may lack the Br–Si and Si–Ti stretching against the surface, in which mostly the slab's lighter atom moves. Modes against the surface are rough, and those under 100 cm⁻¹ aren't listed.", "free_per_cm": [396, 395, 395, 232], "adsorbed_per_cm": [342, 342, 269, 255, 255, 208, 146, 141, 122, 122], "change_of_zero_point_energy_on_adsorption_eV": 0.0}, "other_relaxed_structures": [{"binding": "Its Ti is bonded to 1 Co and 2 Si of the surface; 2 of its Br are each bonded to 1 Co and 1 Si of the surface; 1 of its Br is bonded to 1 Si of the surface.", "closest_bonds": ["adsorbate Ti (which had bonds to 4 Br) to surface Co, 2.45 Å", "adsorbate Br (which had bonds to 1 Ti) to surface Co, 2.50 Å"], "energy_from_the_same_zero_eV": -0.98}], "structure": {"about": "In Å, from the slab's nearest atom, with z along the outward normal.", "cell_ang": [[11.259, 0.0, 0.0], [-5.629, 9.75, 0.0], [0.0, 0.0, 29.0]], "adsorbate": ["Ti 1.91 1.11 2.13", "Br -0.25 -0.13 2.39", "Br 4.07 -0.13 2.39", "Br 1.91 3.60 2.39", "Br 1.90 1.10 4.62"], "nearest_atoms_of_the_slab": ["Si 0.00 0.00 0.00", "Si 3.82 0.00 0.00", "Si 1.91 3.31 0.00", "Co 1.91 1.10 -0.38", "Co -1.84 1.11 -0.72", "Co 5.66 1.11 -0.72", "Co 3.79 4.35 -0.71", "Co 0.03 4.34 -0.72", "Co 0.04 -2.14 -0.71", "Co 3.78 -2.14 -0.71"]}}, "as_the_other_functionals_relaxed_it": {"rev-vdW-DF2": {"lattice_longer_by_percent": 0.8, "bond_from_its_Ti_to_Co_ang": 2.54}, "vdW-DF2": {"lattice_longer_by_percent": 3.1, "binding": "No atom of it is within bonding distance of the surface, and it has no ordinary hydrogen bond.", "distance_from_its_Br_to_Si_ang": 4.1}}, "orbital_levels_from_the_vacuum_eV": {"about": "An empty level within 1.2 eV of the vacuum is left out.", "r²SCAN+rVV10": {"free_adsorbate": {"highest_filled": -7.85, "lowest_empty": -4.44}}}, "runs_below": "They are those on the slab with its adsorbate, and any that ran out of memory. The references' had like inputs, and are left out with their warnings. The first steps were stopped after six on purpose, which the DFT code can call a failure.", "run_times": ["relaxations with a learned potential, and not DFT (86 atoms): 22 s on one shared H100.", "search for poses with the learned potential PET-MAD-S 1.6.0 and D3 (86 atoms): 1,107 s on 16 vCPUs (AMD EPYC).", "r²SCAN+rVV10 first steps from several poses in the DFT code, 5 runs (86 atoms): 567 to 3,270 s each on 8 vCPUs (AMD EPYC, Intel Xeon).", "r²SCAN+rVV10 relaxation, 9 runs (86 atoms): 93 to 2,196 s each on 8 vCPUs (AMD EPYC, Intel Xeon).", "r²SCAN+rVV10 forces at displaced structures, for vibrations, in the DFT code, 2 runs (86 atoms): 4,463 to 15,159 s each on 8 vCPUs (AMD EPYC, Intel Xeon).", "r²SCAN+rVV10 single point, 2 runs (86 atoms): 823 to 1,021 s each on 16 vCPUs (AMD EPYC, Intel Xeon).", "r²SCAN+rVV10 single point, 2 runs (86 atoms): 249 to 378 s each on 8 vCPUs (AMD EPYC, Intel Xeon).", "rev-vdW-DF2 relaxation, 2 runs (86 atoms): 225 to 261 s each on 8 vCPUs (Intel Xeon).", "rev-vdW-DF2 single point, 2 runs (86 atoms): 67 to 89 s each on 8 vCPUs (AMD EPYC, Intel Xeon).", "vdW-DF2 relaxation, 2 runs (86 atoms): 550 to 855 s each on 8 vCPUs (AMD EPYC).", "vdW-DF2 single point, 2 runs (86 atoms): 86 s each on 8 vCPUs (AMD EPYC)."]}